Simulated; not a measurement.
{"formula": "La2Rh4Sn3Bi", "space_group": "P-4m2", "property": "plasma frequency and Fermi velocity", "method": {"name": "r²SCAN", "program": "The DFT code and BoltzTraP2 26.3.1", "known_error": "In our tests on 28 metals, its plasma frequencies missed the measured ones by 13% in the median and were mostly too high, most of all in the magnets Fe and FeSn, at 1.7 and 2.6 times the measured."}, "notes": ["BoltzTraP2 interpolated the bands from 594 irreducible k-points. The sums over the Fermi surface are at 300 K, without spin–orbit coupling. The plasma frequency is Drude's, unscreened. All electrons are taken to have one mean free path λ, which isn't calculated. Correlations that make electrons heavier are left out."], "values": {"plasma_frequency_eV": 3.58, "rms_fermi_velocity_1e5_m_per_s": 4.3, "resistivity_times_mean_free_path_1e-16_ohm_m2": 17.2, "lowest_plasma_frequency_eV": 2.04, "highest_plasma_frequency_eV": 4.14, "resistivity_times_mean_free_path_along_best_axis_1e-16_ohm_m2": 12.9, "resistivity_times_mean_free_path_along_worst_axis_1e-16_ohm_m2": 52.5}, "structure": {"cell": {"a": 4.575, "c": 10.652}, "sites": [["La", "2g", 0, 0.5, 0.2455], ["Rh", "1a", 0, 0, 0], ["Rh", "1b", 0.5, 0.5, 0], ["Rh", "2g", 0, 0.5, 0.6324], ["Sn", "1c", 0.5, 0.5, 0.5], ["Sn", "2g", 0, 0.5, 0.8752], ["Bi", "1d", 0, 0, 0.5]], "relaxed_in": "r²SCAN", "starting_structure": "a calculated one from the Alexandria database"}, "ground_state": {"method": "r²SCAN", "program": "dft", "energy_above_hull_meV_per_atom": 70, "magnetic_order": "none"}, "notes_on_the_results": {"notes": ["The plasma frequency is 4.14 eV in the ab plane and 2.04 along c, with a root mean square of 3.58. On their own k-mesh, these sums have 0.59 states per eV and atom at the Fermi level.", "The resistivity times λ is 12.9 × 10⁻¹⁶ Ω m² in the ab plane and 52.5 along c, with a harmonic mean of 17.2."]}, "run_times": {"this_property": ["r²SCAN single point with band energies (10 atoms, 196 k-points, bands at 40 k-points): 20 s on 4 vCPUs (AMD EPYC).", "r²SCAN single point with band energies, 6 runs (10 atoms, 196 k-points): from 13 s (bands at 105 k-points) to 40 s (bands at 320 k-points) on 16 vCPUs (AMD EPYC), summing to 2.8 min.", "BoltzTraP2, band interpolation and Boltzmann transport, 4 runs (10 atoms, 8 bands): from 3 s (228 irreducible k-points) to 5 s (594 irreducible k-points) on 4 vCPUs (Intel Xeon), summing to 16 s.", "Together these used 48 vCPU-minutes."]}}